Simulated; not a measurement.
{"formula": "Rb2YNpS4", "space_group": "P2/m", "property": "effective masses", "method": {"name": "r²SCAN+rVV10 without spin–orbit coupling or phonons, as the bare bands' conductivity masses, averaged over each edge's carriers at 300 K", "program": "The DFT code and BoltzTraP2 26.3.1"}, "notes": ["A carrier's mass is the harmonic mean over directions.", "The distance to the next band is the least at one k-point, among the states within 0.1 eV of the edge.", "The moments are held in their order, which a real crystal may have lost at 300 K. Another order, even of nearly the same energy, can halve or double a heavy mass.", "In reality an actinide's 5f bands are much changed by spin–orbit coupling and by correlation, which are left out, so the figures for any edge that is made of them are only a rough guide.", "The remaining notes are on the crystal's structure and ground state.", "A partly filled 5f shell has several states in r²SCAN, and a calculation can end in one that is up to 0.1 eV per atom above the lowest, with another gap and another ranking of the magnetic orders.", "The ground state's moments on neptunium are the spins alone, without the orbital moments that spin–orbit coupling brings. The real moments on neptunium, and their order, may be quite different, or they may vanish.", "r²SCAN puts the filled 5f levels of neptunium too high and the empty ones too low, so the real gap may be much wider than r²SCAN's.", "With spin–orbit coupling a gap in r²SCAN+rVV10 is usually too narrow, so it needn't be nearer the real one than the gap without.", "r²SCAN+rVV10 can choose the wrong magnetic order, or give one to a crystal that really has none."], "caution": "Some of these results are doubtful; see the notes after them.", "values": {"electron_mass_mₑ": 0.6, "electron_masses_by_direction_mₑ": {"along b": 0.53, "at 5° from a": 0.6, "at 5° from the normal to the ab plane": 0.71}, "electron_density_of_states_mass_mₑ": 1.3, "effective_density_of_conduction_states_at_300_K_per_cm3": 3.6e+19, "distance_to_the_next_conduction_band_of_its_spin_eV": 0.0, "hole_mass_mₑ": 8.0, "hole_masses_by_direction_mₑ": {"at 4° from a": 3.9, "along b": 12, "at 4° from the normal to the ab plane": 30}, "hole_density_of_states_mass_mₑ": 9.2, "effective_density_of_valence_states_at_300_K_per_cm3": 7e+20, "distance_to_the_next_valence_band_of_its_spin_eV": 0.0}, "structure": {"cell": {"a": 7.12, "b": 4.11, "c": 7.974, "beta": 107.34}, "sites": [["Rb", "1a", 0, 0, 0], ["Rb", "1e", 0.5, 0.5, 0], ["Y", "1f", 0, 0.5, 0.5], ["Np", "1g", 0.5, 0, 0.5], ["S", "2m", 0.2261, 0, 0.695], ["S", "2n", 0.262, 0.5, 0.3034]], "relaxed_in": "r²SCAN+rVV10", "starting_structure": "a calculated one from the Alexandria database"}, "ground_state": {"method": "r²SCAN+rVV10", "program": "dft", "energy_above_hull_meV_per_atom": 3, "magnetic_order": "antiferromagnetic"}, "notes_on_the_results": {"notes": ["The gap of these bands, 1.00 eV, is well under HSE06's, 2.02, so their edges may be other states than the real ones, or have other shapes.", "The magnetic cell is twice as large as the crystal's primitive cell. That folds the bands, so the next band can be the same one, brought from another wavevector."], "on_the_method": {"known_error": "We have no test on magnets or on bands as narrow as its holes', whose masses depend strongly on the functional, and whose real carriers often hop as small polarons."}}, "run_times": {"this_property": ["r²SCAN+rVV10 single point with band energies, 7 runs (16 atoms, 100 k-points, spin-polarised): from 2.7 min (bands at 260 k-points) to 6.5 min (bands at 320 k-points) on 16 vCPUs, summing to 32 min.", "BoltzTraP2, band interpolation and Boltzmann transport (16 atoms, 14 bands, 701 irreducible k-points): 25 s on 4 vCPUs (AMD EPYC).", "Together these used 8.7 vCPU-hours."]}}